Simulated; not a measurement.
{"formula": "Cu2Sc2O5", "space_group": "Pna2_1", "property": "band gap and magnetic moments under pressure", "method": {"name": "r²SCAN, from cells of slightly less and more volume with the shape and atoms relaxed, at 0 K", "program": "dft", "known_error": "In our tests of r²SCAN on nine mostly stiff crystals without moments, the gap's dE/d ln V was on average 1.0 eV from the measured one and its dE/dP 7 meV per GPa, though a soft crystal's error per GPa can be many times that, and those tests say nothing of a magnet's slopes."}, "notes": ["The remaining notes are on the crystal's structure and ground state.", "r²SCAN can choose the wrong magnetic order, or give one to a crystal that really has none."], "caution": "Some of these results are doubtful; see the notes after them.", "values": {"gap_slope_with_pressure_meV_per_GPa": 3.4, "gap_slope_with_log_volume_eV": -0.53, "least_direct_gap_slope_with_log_volume_eV": -0.5, "log_moment_slope_with_log_volume": 0.1, "hydrostatic_bulk_modulus_GPa": 155}, "structure": {"cell": {"a": 10.439, "b": 3.217, "c": 12.016}, "sites": [["Cu", "4a", 0.0095, 0.1556, 0], ["Cu", "4a", 0.2398, 0.3517, 0.1099], ["Sc", "4a", 0.0397, 0.2829, 0.7202], ["Sc", "4a", 0.2105, 0.2831, 0.3902], ["O", "4a", 0.0682, 0.2158, 0.1546], ["O", "4a", 0.0799, 0.7736, 0.3574], ["O", "4a", 0.1247, 0.2103, 0.555], ["O", "4a", 0.1703, 0.7857, 0.7524], ["O", "4a", 0.1812, 0.2898, 0.9549]], "relaxed_in": "r²SCAN", "starting_structure": "a measured one from the Crystallography Open Database"}, "ground_state": {"method": "r²SCAN", "program": "dft", "energy_above_hull_meV_per_atom": 40, "band_gap_eV": 1.35, "magnetic_order": "antiferromagnetic"}, "notes_on_the_results": {"notes": ["With 2% less and more volume (steps of 0.02 in ln V), and the shape and atoms relaxed, in the same magnetic order, the pressure changes by +3.19 and −2.99 GPa, which is a bulk modulus of 155 GPa. Each 1% of volume changes a by 0.30%, b by 0.43% and c by 0.27%.", "The r²SCAN gap changes by +12 meV when squeezed and by −10 meV when stretched, so dE/d ln V is −0.53 eV and dE/dP is 3.4 meV per GPa.", "The least direct gap changes by +11 meV when squeezed and by −9 meV when stretched, so its dE/d ln V is −0.50 eV and its dE/dP is 3.2 meV per GPa.", "The integral of the spin density's size, which is 0.24 μB per atom, changes by −0.20% when squeezed and by +0.19% when stretched, so d ln m/d ln V is 0.10.", "A slope of under 1 eV in the volume is within the method's error, so even its sign is unsure.", "The remaining notes are on the crystal's structure and ground state.", "Without a U, the gap in r²SCAN of a compound with moments on an open d shell can be several times too narrow."]}, "run_times": {"this_property": ["r²SCAN relaxation in a fixed cell, 6 runs (36 atoms, 108 k-points, spin-polarised): from 2.5 min (2 steps) to 8.4 min (6 steps) on 16 vCPUs (AMD EPYC), summing to 36 min.", "r²SCAN single point with band energies, 3 runs (36 atoms, 108 k-points, bands at 44 k-points, spin-polarised): 1.9 to 3.0 min each on 16 vCPUs (AMD EPYC), summing to 7.1 min.", "Together these used 11 vCPU-hours."]}}